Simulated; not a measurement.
{"title": "SnH₄(g) + H* → SnH₃* + H₂(g), at a surface Ge atom on H-covered Ge(001)-2×1", "sort": "exchange with a surface group", "process": "epitaxy on Ge from the vapour, or its doping, pretreatment or contamination", "equation": "SnH₄(g) + H* → SnH₃* + H₂(g)", "surface": "H-covered Ge(001)-2×1: rows of dimers, eight to a cell. Each dangling bond bears H. The site is a surface Ge atom. In the equation, * marks a group on the surface.", "molecules": ["stannane"], "series": [{"series": "exchange with a surface group, as the reaction changes (crystal: Ge; face: (001)-2×1; cover of the other sites: H; at a surface Ge atom)", "what_changes": "the reaction", "here": "SnH₄(g) + H* → SnH₃* + H₂(g)"}, {"series": "exchange with a surface group, as the crystal changes (reaction: SnH₄(g) + H* → SnH₃* + H₂(g); face: (001)-2×1; cover of the other sites: H)", "what_changes": "the crystal", "here": "Ge, at a surface Ge atom"}, {"series": "exchange with a surface group, as the face changes (reaction: SnH₄(g) + H* → SnH₃* + H₂(g); crystal: Ge; cover of the other sites: H; at a surface Ge atom)", "what_changes": "the face", "here": "(001)-2×1"}, {"series": "exchange with a surface group, as the site's atoms change (reaction: SnH₄(g) + H* → SnH₃* + H₂(g); crystal: Ge; face: (001)-2×1; cover of the other sites: H)", "what_changes": "the site's atoms", "here": "at a surface Ge atom"}], "method": {"slab": "The slab has 7 atomic layers, and was built at the bulk's r²SCAN+rVV10 lattice constants. Its lowest two layers are held, as is the underside's ending of H. The top's reconstruction and cover were chosen, and weren't tested against others. For this record DFT relaxed all but the 64 held atoms of the slab's 160 (Ge₁₁₂H₄₈), in a periodic cell of 16.00 by 16.00 Å at 90° (2.56 nm²) that is 27.5 Å high.", "dft": "Plane-wave PAW DFT in our DFT code, with a cutoff of 510 eV (around which the plane waves fade out), the single k-point (0.25, 0.25), Gaussian smearing of 0.02 eV and a dipole correction. Each gas is one molecule in a box, at the same cutoff. Structures were converged on r²SCAN+rVV10's own forces, to 0.03 eV/Å unless a doubt says otherwise, by our optimiser, in which a learned potential only chooses the next point. Each energy is then a single point with a search for lower electronic states, magnetic ones included. The values in HSE06-D3(BJ), rev-vdW-DF2 and RPBE are such single points on r²SCAN+rVV10's structures, and not those methods' own minima or saddles. RPBE has no dispersion term, so can put a state that dispersion binds, as it does a large adsorbed molecule, far too high.", "search": "Paths were searched with the potential PET-MAD (PET-MAD-S 1.6, learned from r²SCAN without spin), with D3(BJ) added. From 2 choices of reacting atoms it relaxed 140 poses with the bonds half made, tried to climb from 19 of them to saddles, and drove the bonds from 10 other starts, and found 10 paths, repeats included. The choices were of these sorts: the two bonds swap partners; the molecule's Sn atom gives one of its own H atoms to the leaving group, and takes the surface's. 5 of the lowest paths were then tried in DFT. The record gives one that runs downhill from the gas if there is one, and otherwise the lowest, preferring those without side reactions. Each saddle has a negative curvature in DFT, and was followed down on both sides. A lower path, or another reaction altogether, may exist. Any barrier between the gas and the path's start wasn't searched for in DFT.", "clusters": "A value “on a cluster” is the slab's in HSE06-D3(BJ), plus the named method's less HSE06-D3(BJ)'s on H16Ge5Sn, which is cut from each structure around the reacting atoms, with H on its 9 cut bonds. A gas is its own cluster. Those runs are our DFT code's, all-electron and scalar-relativistic, with the functionals in x2c-TZVPPall with added diffuse functions, and with no counterpoise correction. CCSD(T) is on restricted Hartree–Fock orbitals, with a frozen core and frozen natural orbitals, in x2c-TZVPPall, and MP2 adds the step to x2c-QZVPPall with diffuse functions, without extrapolating. Whatever the cluster leaves out, such as most of a molecule's binding by dispersion, stays the hybrid's. As a test of the cut, the change from r²SCAN+rVV10 to HSE06-D3(BJ) in the barrier differs by 0.02 eV between cluster and slab, or 1% of that value.", "zero_point_terms": "They are harmonic, from the vibrations of 11 atoms at and around the reacting bonds, with all the others held. Each is for r²SCAN+rVV10's own states, and needn't suit a method whose value is between others.", "warnings": "The optimiser's points go through the program's interface for dynamics, which can warn of a trajectory's energy whenever the search jumps to an unrelated structure. A real change of electronic state at a given structure shows against its single point, and is then listed as a doubt."}, "known_errors": ["This sort of step hasn't been checked against measurements. Where 17 of our saddles' energies from the gas were set against experiments, mostly for small molecules on silicon and metals, r²SCAN+rVV10 was off by 0.38 eV on average (70% of their mean size), and too low in 16. On the same structures the error was 0.30 eV (55%) in rev-vdW-DF2, 0.28 eV (51%) in RPBE.", "In 94 random steps of this kind, a second search with two to four times the tries found a path more than 0.1 eV lower, or one with no barrier, in 6, where barriers averaged 1.0 eV. Six slower ones hadn't ended, and neither search can find a mechanism that wasn't among its routes.", "On our structures, mostly of non-metals, VASP's single points repeated 133 of r²SCAN+rVV10's barriers to 0.008 eV on average (1% of their mean size), and 159 reaction energies to 0.012 eV (1%). A finer k-mesh moved such values by under 0.01 eV on average (under 1%), and by 0.17 eV at most.", "Energies are electronic ones, extrapolated to no smearing, with no zero-point, thermal or entropy terms and no spin–orbit coupling. They hold for this slab and coverage, and the slab's size wasn't varied for this case."], "reacting_bonds": {"site_and_mechanism": "the two bonds swap partners", "bonds_to_form": ["Sn161–Ge11", "H162–H159"], "bonds_to_break": ["Sn161–H162", "Ge11–H159"]}, "outcome": "Two saddles were found on the path.", "values": [{"quantity": "barrier", "definition": "The energy of saddle 1 less that of the path's start. It's the path's largest rise from a minimum to a later saddle.", "eV": {"r²SCAN+rVV10": 1.65, "CCSD(T) on a cluster": 2.02, "HSE06-D3(BJ)": 1.7, "rev-vdW-DF2": 1.42, "RPBE": 1.5, "ωB97M-V on a cluster": 2.05}, "agreement": "The slab's 3 methods with dispersion span 0.28 eV, or 17% of r²SCAN+rVV10's value.", "zero_point_term_to_add_eV": {"r²SCAN+rVV10": -0.01}}, {"quantity": "saddle's energy from the gas", "definition": "The energy of saddle 1 less that of the reactants apart. It's negative where the saddle lies below the gas's level.", "eV": {"r²SCAN+rVV10": 1.41, "CCSD(T) on a cluster": 1.67, "HSE06-D3(BJ)": 1.32, "rev-vdW-DF2": 1.21, "RPBE": 1.71, "ωB97M-V on a cluster": 1.69}, "agreement": "The slab's 3 methods with dispersion agree on the sign, and span 0.20 eV, or 14% of r²SCAN+rVV10's value. RPBE, without dispersion, has the same sign as r²SCAN+rVV10.", "zero_point_term_to_add_eV": {"r²SCAN+rVV10": 0.02}}, {"quantity": "reverse barrier", "definition": "The energy of saddle 1 less that of the path's end. It's the largest such rise on the way back from the path's end.", "eV": {"r²SCAN+rVV10": 2.08, "CCSD(T) on a cluster": 2.45, "HSE06-D3(BJ)": 2.12, "rev-vdW-DF2": 1.92, "RPBE": 2.14, "ωB97M-V on a cluster": 2.39}, "agreement": "The slab's 3 methods with dispersion span 0.20 eV, or 10% of r²SCAN+rVV10's value.", "zero_point_term_to_add_eV": {"r²SCAN+rVV10": 0.07}}, {"quantity": "largest rise", "definition": "Each method's own largest rise from one state to a later one, between the reactants and the products, among the states that it calculated. In r²SCAN+rVV10 it's from the path's start to saddle 1.", "eV": {"r²SCAN+rVV10": 1.65, "CCSD(T) on a cluster": 2.02, "HSE06-D3(BJ)": 1.7, "rev-vdW-DF2": 1.42, "RPBE": 1.71, "ωB97M-V on a cluster": 2.05}, "agreement": "The slab's 3 methods with dispersion span 0.28 eV, or 17% of r²SCAN+rVV10's value.", "zero_point_term_to_add_eV": {"r²SCAN+rVV10": -0.01}}, {"quantity": "adsorption energy", "definition": "The energy of the path's start less that of the reactants apart. It's negative where the gas binds, before it reacts. Only places near the reacting sites were searched.", "eV": {"r²SCAN+rVV10": -0.25, "CCSD(T) on a cluster": -0.35, "HSE06-D3(BJ)": -0.39, "rev-vdW-DF2": -0.21, "RPBE": 0.21, "ωB97M-V on a cluster": -0.36}, "agreement": "The slab's 3 methods with dispersion agree on the sign, and span 0.18 eV, or 72% of r²SCAN+rVV10's value. RPBE, without dispersion, has the opposite sign to r²SCAN+rVV10.", "zero_point_term_to_add_eV": {"r²SCAN+rVV10": 0.03}}, {"quantity": "reaction energy", "definition": "The energy of the products apart less that of the reactants apart. It's negative where the step releases energy. The surface after was relaxed from this path's end, and may not be in its lowest form.", "eV": {"r²SCAN+rVV10": -0.66, "CCSD(T) on a cluster": -0.76, "HSE06-D3(BJ)": -0.78, "rev-vdW-DF2": -0.69, "RPBE": -0.42, "ωB97M-V on a cluster": -0.68}, "agreement": "The slab's 3 methods with dispersion agree on the sign, and span 0.12 eV, or 18% of r²SCAN+rVV10's value. RPBE, without dispersion, has the same sign as r²SCAN+rVV10.", "zero_point_term_to_add_eV": {"r²SCAN+rVV10": -0.08}}, {"quantity": "reaction energy before anything leaves", "definition": "The energy of the path's end less that of the reactants apart.", "eV": {"r²SCAN+rVV10": -0.67, "CCSD(T) on a cluster": -0.78, "HSE06-D3(BJ)": -0.81, "rev-vdW-DF2": -0.71, "RPBE": -0.43, "ωB97M-V on a cluster": -0.7}, "agreement": "The slab's 3 methods with dispersion agree on the sign, and span 0.14 eV, or 21% of r²SCAN+rVV10's value. RPBE, without dispersion, has the same sign as r²SCAN+rVV10.", "zero_point_term_to_add_eV": {"r²SCAN+rVV10": -0.05}}, {"quantity": "desorption energy of what leaves", "definition": "The energy of the products apart less that of the path's end. It includes the surface's relaxation afterwards, and no barrier to it was searched for.", "eV": {"r²SCAN+rVV10": 0.01, "CCSD(T) on a cluster": 0.02, "HSE06-D3(BJ)": 0.03, "rev-vdW-DF2": 0.02, "RPBE": 0.01, "ωB97M-V on a cluster": 0.02}, "agreement": "The slab's 3 methods with dispersion agree on the sign, and span 0.02 eV.", "zero_point_term_to_add_eV": {"r²SCAN+rVV10": -0.03}}], "rate_constants": {"about": "log₁₀ of rates in s⁻¹ over one saddle at one site, by harmonic transition-state theory. Each takes its method's energies, and r²SCAN+rVV10's quantum vibrations of the atoms that the zero-point terms cover, with those under 50 cm⁻¹ raised to that. The spread is that of the methods with dispersion. It isn't the whole error, since tunnelling, other paths, anharmonic motion and the other atoms' entropy are left out. None is given where a barrier is too low for the theory, or from a molecule that the method binds by under 3kT. They haven't been checked against measurements, and aren't rates of growth or etching.", "tables": [{"of": "From the gas over saddle 1. It's for a free site and an ideal gas at 1 Torr, and holds while adsorbed molecules mostly desorb again. None is given where they would mostly fill the site.", "rates": [{"celsius": 300, "log10_per_second": {"r²SCAN+rVV10": -10.3, "CCSD(T) on a cluster": -12.6, "HSE06-D3(BJ)": -9.5, "rev-vdW-DF2": -8.5, "RPBE": -12.9, "ωB97M-V on a cluster": -12.8}, "spread_in_decades": 4.3}, {"celsius": 400, "log10_per_second": {"r²SCAN+rVV10": -8.3, "CCSD(T) on a cluster": -10.3, "HSE06-D3(BJ)": -7.6, "rev-vdW-DF2": -6.8, "RPBE": -10.5, "ωB97M-V on a cluster": -10.4}, "spread_in_decades": 3.6}, {"celsius": 500, "log10_per_second": {"r²SCAN+rVV10": -6.8, "CCSD(T) on a cluster": -8.5, "HSE06-D3(BJ)": -6.2, "rev-vdW-DF2": -5.5, "RPBE": -8.8, "ωB97M-V on a cluster": -8.7}, "spread_in_decades": 3.2}]}, {"of": "From the path's start over saddle 1. The molecule can desorb instead, so this doesn't rank gases by how readily they react.", "rates": [{"celsius": 300, "log10_per_second": {"r²SCAN+rVV10": -2.4, "CCSD(T) on a cluster": -5.7, "HSE06-D3(BJ)": -2.9, "rev-vdW-DF2": -0.4, "RPBE": null, "ωB97M-V on a cluster": -5.9}, "spread_in_decades": 5.5}, {"celsius": 400, "log10_per_second": {"r²SCAN+rVV10": -0.3, "CCSD(T) on a cluster": -3.1, "HSE06-D3(BJ)": -0.7, "rev-vdW-DF2": 1.5, "RPBE": null, "ωB97M-V on a cluster": -3.3}, "spread_in_decades": 4.8}, {"celsius": 500, "log10_per_second": {"r²SCAN+rVV10": 1.3, "CCSD(T) on a cluster": -1.1, "HSE06-D3(BJ)": 1.0, "rev-vdW-DF2": null, "RPBE": null, "ωB97M-V on a cluster": -1.3}}]}]}, "notes": ["Where two minima follow each other on the path, the saddle between them wasn't located. They can differ in conformation or in bonding."], "states": {"about": "All of these are r²SCAN+rVV10's, unless a key names another method. An atom's number is its place in the cell, and a bonded neighbour is any atom within about 1.3 times the sum of the covalent radii, which at a saddle can be a mere contact. Energies count from the surface before the step, with any arriving gas far away. An imaginary wavenumber is from DFT's curvature along a direction that the optimiser's model gave, so its size is a lower limit. Stiff vibrations are the harmonic ones above 1300 cm⁻¹, of the atoms around the reacting bonds alone. Bader's charges are left out where their basins were doubtful, and on a slab with covalent bonds between like atoms, where their signs can mislead. Löwdin's are on another scale, and are too positive by the electrons that their orbitals miss, as their mean shows. A slab's gap and edges are those of the whole thin slab at its k-points, surface states and underside included, so they aren't the material's own. Those points omit Γ, so they can overstate even the slab's gap, and serve only to compare states. Where a molecule has no bound empty level, its LUMO is a state of its box. The dipole is the whole cell's, and is positive where its positive end is on top.", "in_order": [{"state": "the surface before the step", "is": "a minimum", "lengths_Å": {"Ge11–H159": 1.54}, "stiff_vibrations_per_cm": [2048, 2054], "bonded_neighbours_Å": {"Ge11": "H159 1.54, Ge23 2.45, Ge27 2.45, Ge12 2.50", "H159": "Ge11 1.54"}, "loewdin_charges_e": {"Ge11": 0.1, "H159": -0.02, "mean of all atoms": 0.03}, "gap_eV": {"r²SCAN+rVV10": 1.78, "HSE06-D3(BJ)": 2.17}, "band_edges_from_the_vacuum_eV": {"r²SCAN+rVV10": {"highest_filled": -5.12, "lowest_empty": -3.34}, "HSE06-D3(BJ)": {"highest_filled": -5.29, "lowest_empty": -3.12}}, "dipole_e_Å": 0.2}, {"state": "the arriving gas", "is": "a molecule of SnH₄", "lengths_Å": {"Sn161–H162": 1.7}, "stiff_vibrations_per_cm": [1944, 1950, 1950, 1950], "bonded_neighbours_Å": {"Sn161": "H162 1.70, H164 1.70, H165 1.71, H163 1.71", "H162": "Sn161 1.70"}, "loewdin_charges_e": {"Sn161": 0.6, "H162": -0.1, "mean of all atoms": 0.04}, "homo_lumo_gap_eV": {"r²SCAN+rVV10": 7.91, "HSE06-D3(BJ)": 8.1}}, {"state": "the path's start", "is": "a minimum", "energy_eV": -0.25, "lengths_Å": {"Sn161–Ge11": 4.3, "H162–H159": 2.88, "Sn161–H162": 1.71, "Ge11–H159": 1.54}, "stiff_vibrations_per_cm": [1911, 1936, 1939, 1943, 2046, 2053], "bonded_neighbours_Å": {"Ge11": "H159 1.54, Ge27 2.45, Ge23 2.45, Ge12 2.49", "H159": "Ge11 1.54", "Sn161": "H162 1.71, H163 1.71, H164 1.71, H165 1.71", "H162": "Sn161 1.71"}, "loewdin_charges_e": {"Ge11": 0.1, "H159": -0.04, "Sn161": 0.56, "H162": -0.1, "mean of all atoms": 0.03}, "gap_eV": {"r²SCAN+rVV10": 1.78, "HSE06-D3(BJ)": 2.17}, "dipole_e_Å": 0.19}, {"state": "saddle 1", "is": "a saddle", "energy_eV": 1.41, "lengths_Å": {"Sn161–Ge11": 3.6, "H162–H159": 0.85, "Sn161–H162": 2.16, "Ge11–H159": 2.13}, "angles_deg": {"H162–Sn161–Ge11": 55, "H159–Ge11–Sn161": 42, "Sn161–H162–H159": 101, "Ge11–H159–H162": 162}, "imaginary_wavenumber_per_cm": 363, "stiff_vibrations_per_cm": [1896, 1949, 1980, 2024, 2583], "bonded_neighbours_Å": {"Ge11": "Ge23 2.48, Ge27 2.50, Ge12 2.54", "H159": "H162 0.85", "Sn161": "H165 1.70, H164 1.70, H163 1.71, H157 2.05, H162 2.16", "H162": "H159 0.85, Sn161 2.16"}, "loewdin_charges_e": {"Ge11": -0.14, "H159": 0.06, "Sn161": 0.73, "H162": -0.04, "mean of all atoms": 0.03}, "gap_eV": {"r²SCAN+rVV10": 1.7, "HSE06-D3(BJ)": 2.06}, "dipole_e_Å": 0.56, "other_bonds_since_the_reactants": "H157–Sn161 formed"}, {"state": "intermediate 1", "is": "a minimum", "energy_eV": 1.03, "lengths_Å": {"Sn161–Ge11": 4.09, "H162–H159": 0.74, "Sn161–H162": 3.83, "Ge11–H159": 3.5}, "other_bonds_since_the_reactants": "H157–Sn161 formed"}, {"state": "intermediate 2", "is": "a minimum", "energy_eV": 1.02, "lengths_Å": {"Sn161–Ge11": 4.09, "H162–H159": 0.74, "Sn161–H162": 3.2, "Ge11–H159": 5.77}, "other_bonds_since_the_reactants": "H157–Sn161 formed"}, {"state": "saddle 2", "is": "a saddle", "energy_eV": 1.06, "lengths_Å": {"Sn161–Ge11": 3.52, "H162–H159": 0.74, "Sn161–H162": 3.42, "Ge11–H159": 5.98}, "angles_deg": {"H162–Sn161–Ge11": 128, "H159–Ge11–Sn161": 31, "Sn161–H162–H159": 86, "Ge11–H159–H162": 108}, "imaginary_wavenumber_per_cm": 34, "stiff_vibrations_per_cm": [1898, 1928, 1963, 2026, 4403], "bonded_neighbours_Å": {"Ge11": "Ge27 2.48, Ge23 2.53, Ge12 2.56", "H159": "H162 0.74", "Sn161": "H164 1.70, H165 1.70, H163 1.72, H157 1.86", "H162": "H159 0.74"}, "loewdin_charges_e": {"Ge11": -0.16, "H159": 0.04, "Sn161": 0.68, "H162": 0.04, "mean of all atoms": 0.03}, "gap_eV": {"r²SCAN+rVV10": 1.15, "HSE06-D3(BJ)": 1.49}, "dipole_e_Å": 0.41, "other_bonds_since_the_reactants": "H157–Sn161 formed"}, {"state": "the path's end", "is": "a minimum", "energy_eV": -0.67, "lengths_Å": {"Sn161–Ge11": 2.61, "H162–H159": 0.74, "Sn161–H162": 4.91, "Ge11–H159": 7.08}, "stiff_vibrations_per_cm": [1900, 1913, 1917, 2046, 4424], "bonded_neighbours_Å": {"Ge11": "Ge27 2.45, Ge23 2.45, Ge12 2.50, Sn161 2.61", "H159": "H162 0.74", "Sn161": "H164 1.71, H163 1.71, H165 1.71, Ge11 2.61", "H162": "H159 0.74"}, "loewdin_charges_e": {"Ge11": -0.07, "H159": 0.04, "Sn161": 0.5, "H162": 0.04, "mean of all atoms": 0.03}, "gap_eV": {"r²SCAN+rVV10": 1.77, "HSE06-D3(BJ)": 2.17}, "dipole_e_Å": 0.18}, {"state": "the surface after the step", "is": "a minimum", "lengths_Å": {"Sn161–Ge11": 2.61}, "stiff_vibrations_per_cm": [1897, 1911, 1915, 2045], "bonded_neighbours_Å": {"Ge11": "Ge27 2.45, Ge23 2.46, Ge12 2.50, Sn161 2.61", "Sn161": "H164 1.71, H163 1.71, H165 1.71, Ge11 2.61"}, "loewdin_charges_e": {"Ge11": -0.07, "Sn161": 0.5, "mean of all atoms": 0.03}, "gap_eV": {"r²SCAN+rVV10": 1.78, "HSE06-D3(BJ)": 2.17}, "band_edges_from_the_vacuum_eV": {"r²SCAN+rVV10": {"highest_filled": -5.13, "lowest_empty": -3.35}, "HSE06-D3(BJ)": {"highest_filled": -5.3, "lowest_empty": -3.14}}, "dipole_e_Å": 0.18}, {"state": "the leaving gas", "is": "a molecule of H₂", "lengths_Å": {"H162–H159": 0.74}, "stiff_vibrations_per_cm": [4427], "bonded_neighbours_Å": {"H159": "H162 0.74", "H162": "H159 0.74"}, "loewdin_charges_e": {"H159": 0.04, "H162": 0.04, "mean of all atoms": 0.04}, "homo_lumo_gap_eV": {"r²SCAN+rVV10": 10.91, "HSE06-D3(BJ)": 11.49}}]}, "structures": {"about": "Positions in Å of the reacting groups and the atoms that hold them, with the vacuum along +z. The slab is periodic in its plane, so two bonded atoms may be printed a cell apart. The minima and saddles are r²SCAN+rVV10's.", "the path's start": "Ge11 8.77 8.00 15.33; Ge12 11.27 8.00 15.32; Ge23 8.12 6.00 14.07; Ge27 8.12 10.00 14.08; H157 8.23 12.02 16.78; H159 8.26 7.98 16.78; Sn161 6.00 9.59 18.20; H162 5.96 7.91 18.50; H163 4.60 10.32 18.85; H164 7.40 10.26 18.92; H165 6.05 9.87 16.51", "saddle 1": "Ge11 8.64 7.95 15.61; Ge12 11.17 7.98 15.37; Ge23 8.13 6.06 14.09; Ge27 8.13 9.86 14.09; H157 8.19 12.09 16.70; H159 7.86 8.08 17.59; Sn161 7.75 10.52 17.96; H162 7.60 8.40 18.34; H163 7.46 11.51 19.32; H164 9.34 10.00 17.68; H165 6.41 10.16 16.98", "saddle 2": "Ge11 8.63 8.10 15.68; Ge12 11.17 8.01 15.37; Ge23 8.13 6.13 14.17; Ge27 8.15 9.81 13.96; H157 8.35 11.33 16.70; H159 4.29 9.50 19.56; Sn161 7.07 10.48 17.75; H162 4.11 10.21 19.44; H163 6.57 11.96 18.45; H164 7.66 9.46 18.98; H165 5.85 9.88 16.73", "the path's end": "Ge11 8.74 8.01 15.35; Ge12 11.24 8.00 15.33; Ge23 8.12 6.01 14.07; Ge27 8.13 9.99 14.05; H157 8.21 11.98 16.77; H159 3.81 9.29 20.26; Sn161 7.76 8.17 17.76; H162 3.81 10.00 20.03; H163 8.85 9.00 18.78; H164 7.47 6.61 18.42; H165 6.28 9.03 17.70"}, "run_times": ["relaxations with the learned potential PET-MAD and D3(BJ) (160 atoms): 31 s on 8 vCPUs (AMD EPYC).", "search for the step's paths with the learned potential PET-MAD and D3(BJ) (165 atoms): 6,012 s on 16 vCPUs (Intel Xeon).", "r²SCAN+rVV10 relaxation in our DFT code, with the learned potential PET-MAD choosing the steps, 5 runs (160 to 165 atoms): 102 to 1,026 s each on 16 vCPUs (AMD EPYC, Intel Xeon).", "r²SCAN+rVV10 single point in our DFT code, with a search for lower electronic states, 11 runs (160 to 165 atoms): 247 to 927 s each on 16 vCPUs (AMD EPYC, Intel Xeon).", "r²SCAN+rVV10 relaxation of a molecule in our DFT code, with the learned potential PET-MAD choosing the steps, 2 runs (2 to 5 atoms): 16 to 35 s each on 8 vCPUs (AMD EPYC, Intel Xeon).", "r²SCAN+rVV10 single point of a molecule in our DFT code, with a search for lower electronic states, 2 runs (2 to 5 atoms): 17 to 23 s each on 8 vCPUs (AMD EPYC).", "r²SCAN+rVV10 search for saddles and their ends in our DFT code, with the learned potential PET-MAD choosing the steps (165 atoms): 8,037 s on 16 vCPUs (Intel Xeon).", "rev-vdW-DF2 single point of a molecule in our DFT code, with a search for lower electronic states, 2 runs (2 to 5 atoms): 11 to 12 s each on 8 vCPUs (AMD EPYC, AMD EPYC 9755).", "RPBE single point of a molecule in our DFT code, with a search for lower electronic states, 2 runs (2 to 5 atoms): 8 to 14 s each on 8 vCPUs (AMD EPYC, Intel Xeon).", "HSE06-D3(BJ) single point of a molecule in our DFT code, with a search for lower electronic states, 2 runs (2 to 5 atoms): 15 to 29 s each on 8 vCPUs (AMD EPYC, Intel Xeon).", "rev-vdW-DF2 single point in our DFT code, with a search for lower electronic states (160 atoms): 142 s on 16 vCPUs (AMD EPYC).", "RPBE single point in our DFT code, with a search for lower electronic states (160 atoms): 141 s on 16 vCPUs (AMD EPYC).", "HSE06-D3(BJ) single point in our DFT code, with a search for lower electronic states (160 atoms): 40 s on one H200.", "rev-vdW-DF2 single points on 5 structures in our DFT code, with a search for lower electronic states (165 atoms): 1,554 s on 16 vCPUs (AMD EPYC).", "RPBE single points on 5 structures in our DFT code, with a search for lower electronic states (165 atoms): 1,458 s on 16 vCPUs (Intel Xeon).", "HSE06-D3(BJ) single points on 5 structures in our DFT code, with a search for lower electronic states (165 atoms): 208 s on one H100.", "r²SCAN+rVV10 force constants by finite differences in our DFT code, 6 runs (160 to 165 atoms): 910 to 3,240 s each on 16 vCPUs (AMD EPYC, Intel Xeon).", "r²SCAN+rVV10 force constants by finite differences in our DFT code, 2 runs (2 to 5 atoms): 34 to 55 s each on 8 vCPUs (AMD EPYC, Intel Xeon).", "single points of a molecule or a capped cluster in HSE06-D3(BJ), ωB97M-V, r²SCAN+rVV10, in a triple-zeta basis, in our DFT code, 8 runs (2 to 22 atoms): 3 to 44 s each on 8 vCPUs (AMD EPYC, AMD EPYC 9755).", "CCSD(T) of a molecule or a capped cluster in a triple-zeta basis, with MP2 in a quadruple-zeta one, in our DFT code (17 atoms): 184 s on 16 vCPUs (Intel Xeon).", "CCSD(T) of a molecule or a capped cluster in a triple-zeta basis, with MP2 in a quadruple-zeta one, in our DFT code, 2 runs (2 to 5 atoms): 3 to 9 s each on 8 vCPUs (AMD EPYC, AMD EPYC 9755).", "CCSD(T) of a molecule or a capped cluster in a triple-zeta basis, with MP2 in a quadruple-zeta one, in our DFT code, 5 runs (20 to 22 atoms): 71 to 145 s each on 32 vCPUs (AMD EPYC, AMD EPYC 9755)."]}